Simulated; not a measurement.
{"formula": "Co(PF6)2", "space_group": "P-1", "property": "dielectric response", "method": {"name": "r²SCAN+U+rVV10 (U = 2.3 eV on Co) finite displacements for the vibrations and the Born charges, by forces and Berry phases, and HSE06 perturbation theory for the electronic permittivity, at 0 K, in its magnetic order", "program": "dft", "known_error": "In our tests of this method on magnetic insulators in which HSE06 gave a value, most of them with a U, the electronic permittivity was typically 5% from the measured one (12 crystals, whose mean errors reached 10%), and the static one typically 7% (15, many measured at room temperature, whose mean errors reached 21%), but no tested crystal was made of layers or chains."}, "notes": ["Perturbation theory here doesn't take r²SCAN with spin, so the electronic permittivity is HSE06's, on the same structure.", "The indices and the reflectance, at normal incidence, hold well below the gap and above the vibrations, and the polarisability is by Clausius and Mossotti's relation. A single permittivity is a mean over directions, and the single index and the reflectance follow from the mean electronic permittivity. The principal indices are listed lowest first, and the birefringence is their spread.", "Tensors have x along a and y in the plane of a and b, and a Born tensor is that of the atom at its site's listed position, with a row for each direction of the field. An element's sites are numbered in the structure's order.", "The listed frequencies are harmonic, at Γ and transverse, with each degenerate set given once. Stability away from Γ wasn't calculated.", "The remaining notes are on the crystal's structure and ground state.", "In our tests on five chlorides and bromides, the gap in r²SCAN with a U was up to 1.5 eV too narrow. We have tested no fluoride, whose gap may be several eV too narrow.", "r²SCAN+U+rVV10 can choose the wrong magnetic order, or give one to a crystal that really has none."], "caution": "The crystal's structure or ground state is in some doubt; see the notes after the results.", "values": {"static_permittivity": 4.21, "electronic_permittivity": 2.03, "ionic_permittivity": 2.19, "refractive_index": 1.42, "principal_refractive_indices": [1.416, 1.424, 1.429], "birefringence": 0.012, "reflectance_below_the_gap": 0.03, "electronic_polarisability_Å3_per_formula_unit": 9.98, "static_permittivity_tensor": [[4.19, -0.06, 0.09], [-0.06, 4.84, -0.17], [0.09, -0.17, 3.61]], "electronic_permittivity_tensor": [[2.03, 0, 0], [0, 2.04, 0], [0, 0, 2.01]], "born_charges_e": [{"site": "Co", "mean": 2.31, "tensor": [[2.32, -0.05, -0.17], [0.05, 2.53, -0.05], [0.12, -0.04, 2.07]]}, {"site": "P", "mean": 4.1, "tensor": [[4.1, 0.06, 0.2], [-0.06, 4.11, 0.01], [-0.2, -0.01, 4.1]]}, {"site": "F1", "mean": -0.77, "tensor": [[-0.67, 0.06, -0.19], [0.08, -0.63, 0.12], [-0.22, 0.18, -1.01]]}, {"site": "F2", "mean": -0.99, "tensor": [[-0.67, 0.11, 0.08], [0.16, -1.4, -0.58], [0.11, -0.48, -0.9]]}, {"site": "F3", "mean": -1.0, "tensor": [[-1.29, -0.47, 0.38], [-0.45, -0.88, 0.27], [0.4, 0.25, -0.82]]}, {"site": "F4", "mean": -0.76, "tensor": [[-0.92, -0.22, 0.01], [-0.22, -0.76, 0.01], [0.07, 0.03, -0.6]]}, {"site": "F5", "mean": -0.97, "tensor": [[-1.03, 0.3, -0.46], [0.31, -0.82, 0.36], [-0.34, 0.27, -1.06]]}, {"site": "F6", "mean": -0.76, "tensor": [[-0.68, 0.18, 0.07], [0.16, -0.87, -0.15], [0.12, -0.22, -0.73]]}], "infrared_active_frequencies_cm-1": [93, 104, 117, 204, 231, 251, 308, 317, 347, 445, 455, 470, 474, 481, 544, 549, 559, 653, 849, 865, 889], "permittivity_that_each_adds": [0.09, 0.06, 0.06, 0.41, 0.22, 0.11, 0.02, 0.02, 0.03, 0.17, 0.1, 0.09, 0.1, 0.07, 0.04, 0.07, 0.02, 0.15, 0.11, 0.13, 0.12], "other_optical_frequencies_cm-1": [87, 106, 121, 141, 149, 194, 308, 324, 327, 434, 450, 466, 471, 475, 539, 549, 561, 708, 854, 878, 942], "highest_polar_longitudinal_frequency_cm-1": 982}, "structure": {"cell": {"a": 4.726, "b": 5.056, "c": 8.152, "alpha": 74.55, "beta": 90.04, "gamma": 62.06}, "sites": [["Co", "1a", 0, 0, 0], ["P", "2i", 0.2572, 0.5054, 0.7397], ["F", "2i", 0.0053, 0.2832, 0.421], ["F", "2i", 0.0101, 0.7138, 0.8609], ["F", "2i", 0.083, 0.2781, 0.7941], ["F", "2i", 0.4234, 0.7155, 0.7155], ["F", "2i", 0.491, 0.7263, 0.0701], ["F", "2i", 0.501, 0.7253, 0.3517]], "relaxed_in": "r²SCAN+U+rVV10 (U = 2.3 eV on Co)", "starting_structure": "a guess, made by putting other elements into a known structure and scaling its cell"}, "ground_state": {"method": "r²SCAN+U+rVV10", "program": "dft", "energy_above_hull_meV_per_atom": 16, "magnetic_order": "antiferromagnetic", "kind_of_order_is_decided_in_this_method": false}, "notes_on_the_results": {"notes": ["Light that passes straight through the layers has indices of 1.424 and 1.429, which differ by 0.004.", "For a field straight across the layers the static permittivity is 3.61. Of the 2.19 that the ions add to the mean permittivity, 0.41 comes from the vibration at 204 cm⁻¹ (kinetic energy 64% Co and 35% F) and 0.22 from that at 231 cm⁻¹ (67% Co and 30% F). The polar vibrations' mean frequency, weighted by what each adds and taken over inverse squares, is 265 cm⁻¹. That leaves out those under 104 cm⁻¹, which together add only 0.09.", "The lowest optical vibration's kinetic energy is 83% F and 17% P, and the highest one's 51% P and 49% F.", "The structure's symmetry forbids piezoelectricity.", "For comparison, the crystal was relaxed again and calculated wholly in PBEsol, with a U of 3.32 eV on Co, without dispersion forces. Its volume there is 18.2% larger. Its gap on the k-mesh is then 3.49 eV. That gives a mean electronic permittivity of 1.98 and a static one of 4.07, with the lowest vibration at 66 cm⁻¹. That relaxation, and any run in PBEsol with phonons or Berry phases, count in this record's times, but not in its values.", "The remaining notes are on the crystal's structure and ground state.", "The magnetic order is undecided, since the lowest states are too close to rank with confidence."]}, "run_times": {"this_property": ["r²SCAN+U+rVV10 finite-difference Γ-point phonons with their ground state (30 atoms, 36 k-points, spin-polarised): 18 min on 16 vCPUs (Intel Xeon).", "r²SCAN+U+rVV10 single point with Berry-phase polarisation, 46 runs (30 atoms, 45 k-points, spin-polarised): 20 to 71 s each on 16 vCPUs, summing to 30 min.", "HSE06 single point (30 atoms, 12 k-points, spin-polarised): 6.5 min on 16 vCPUs (Intel Xeon).", "HSE06 DFPT permittivity and Born charges with their ground state (30 atoms, 12 k-points, further k-points of its own for the field's response, spin-polarised): 5.0 min on 32 vCPUs (Intel Xeon).", "PBEsol+U single point, 2 runs (30 atoms, 36 k-points, spin-polarised): 10 to 13 s each on 16 vCPUs (Intel Xeon).", "PBEsol+U search for the lowest filling of the orbitals (30 atoms, 12 k-points, spin-polarised, light settings): 61 s on 4 vCPUs (Intel Xeon).", "PBEsol+U relaxation, 3 runs (30 atoms, spin-polarised): from 12 s (24 k-points, 2 steps) to 74 s (36 k-points, 17 steps) on 16 vCPUs (Intel Xeon), summing to 2.2 min.", "PBEsol+U single point with band energies, 2 runs (30 atoms, 108 k-points, spin-polarised): 37 s (bands at 38 k-points) and 50 s (bands at 102 k-points) on 16 vCPUs (Intel Xeon).", "PBEsol+U DFPT Γ-point phonons, permittivity and Born charges with their ground state (30 atoms, 24 k-points, spin-polarised): 94 min on 16 vCPUs (Intel Xeon).", "Together these used 44 vCPU-hours."]}}